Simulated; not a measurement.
{"formula": "Sc5Bi", "space_group": "Cmmm", "property": "Bader charges", "method": {"name": "r²SCAN, with Bader's analysis of the density", "program": "our DFT code", "known_error": "In our tests on over 100 crystals, our DFT code's and VASP's mean charges of an element differed by 0.01 e in the median, and by about 0.3 e at most, in perchlorates, where our DFT code's match a calculation with all the electrons."}, "notes": ["A Bader charge is not an oxidation state: in a salt it's usually smaller, and in an alloy it also counts how the atoms share the space.", "Our own script averages the atoms' charges, and gives any maximum of the density on a bond between two like atoms of a non-metal or metalloid to those atoms.", "Electrons between the atoms, as in an electride, count as an atom's unless the density has a maximum there.", "The values leave out spin–orbit coupling.", "The remaining notes are on the crystal's structure and ground state.", "r²SCAN can give a metal moments that are too large, or that the real one lacks, and can choose the wrong order."], "caution": "Some of these results are doubtful; see the notes after them.", "structure": {"cell": {"a": 4.495, "b": 14.646, "c": 4.439}, "sites": [["Sc", "2a", 0, 0, 0], ["Sc", "4i", 0, 0.3306, 0], ["Sc", "4j", 0, 0.1673, 0.5], ["Bi", "2c", 0.5, 0, 0.5]], "relaxed_in": "r²SCAN", "starting_structure": "a calculated one from the Alexandria database"}, "values": {"mean_charges_e": {"Sc": null, "Bi": -2.05}, "mean_basin_volumes_Å3": {"Sc": 19.8, "Bi": 41.9}, "electrons_outside_the_atoms_per_formula_unit": null}, "ground_state": {"method": "r²SCAN", "program": "our DFT code", "energy_above_hull_meV_per_atom": 76, "magnetic_order": "ferromagnetic"}, "notes_on_the_results": {"notes": ["The density has maxima away from the nuclei, whose 0.65 electrons per formula unit belong to no atom.", "Some are so faint that a small change of the density could remove them. Sc has +0.54 e with them and about +0.41 without, so its charge is not settled.", "The basins leave out 3% of the cell, where the density is under 0.001 electrons per bohr³ or belongs to no atom."]}, "run_times": {"this_property": ["Our DFT code, r²SCAN single point with Bader charges (6 atoms, 648 k-points, spin-polarised): 28 s on 16 vCPUs (AMD EPYC)."]}}